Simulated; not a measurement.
{"formula": "Os2Si3", "space_group": "Pbcn", "property": "point defect", "of": {"defect": "Ge on Si's site", "site": ["Si", "8d", 0.1324, 0.3965, 0.397]}, "method": {"name": "HSE06 supercell at one k-point, with the atoms held where r²SCAN left them after a search in PBEsol, and corrected for its size", "program": "VASP 6.6.1, with our DFT code for the band gap and the permittivities, and pydefect 0.10.1 for the correction"}, "notes": ["An electron that might trap itself beside it wasn't sought. Only the nearest neighbours are listed, so longer bonds may be left out.", "The remaining notes are on the crystal's structure and ground state.", "In an intermetallic compound, boride, carbide or silicide of a transition metal, the gap in r²SCAN can be too wide as well as too narrow."], "caution": "The crystal's structure or ground state is in some doubt; see the notes after the results.", "values": {"host_band_gap_eV": 1.42, "stable_charges": [0], "transition_levels": []}, "structure": {"cell": {"a": 11.188, "b": 8.963, "c": 5.591}, "sites": [["Os", "4c", 0, 0.0374, 0.25], ["Os", "4c", 0, 0.577, 0.25], ["Os", "8d", 0.2449, 0.1871, 0.2377], ["Si", "8d", 0.0742, 0.2048, 0.9427], ["Si", "8d", 0.1324, 0.3965, 0.397], ["Si", "8d", 0.1804, 0.0636, 0.5895]], "relaxed_in": "r²SCAN", "starting_structure": "a calculated one from the Materials Project"}, "ground_state": {"method": "r²SCAN", "program": "our DFT code", "energy_above_hull_meV_per_atom": 0, "magnetic_order": "none"}, "notes_on_the_results": {"notes": ["Charges from +2 to −2 were calculated, in a supercell of 80 atoms whose images lie 10.6 Å apart. There, at one mean-value k-point, away from Γ, VASP relaxed 17 defect structures with PBEsol, and then, with r²SCAN, the best at each charge that the defect held. A relaxation stops, often at its first step in the second functional, once it is predicted to gain under 4 meV more in the first or 8 meV in the second, and that gain is counted. One that runs out of steps may have up to 50 meV left. The size correction (after Kumagai and Oba) uses a static permittivity of 43 to 65 by axis. Of three sites it is on the one that is lowest at a charge of 0, by 0.16 and 0.20 eV in PBEsol. Its other charges were started only there, and on another site its levels may differ.", "VASP then ran HSE06 on one of the defect's structures and on the perfect cell, with the atoms held. Those are the states that were stable in r²SCAN or might become so, and the hybrid hasn't tested any other charge. The valence-band top is the perfect cell's highest level, moved by r²SCAN's step from its k-point to the true top, and the gap of 1.4 eV is HSE06's by our DFT code. These values leave out spin–orbit coupling, which narrows the ground state's gap by 0.09 eV.", "The defect is neutral at every Fermi level, with no level found in the gap. No positive state was found to be stable in the gap. No negative state was found to be stable in the gap.", "Counting from the valence-band top, the study from r²SCAN's energies, in the same gap, has no level in the gap.", "At a charge of 0, it has 4 Os at 2.38 to 2.53 Å and 2 Si at 2.76 to 2.85 Å, where Si had 4 Os at 2.34 to 2.48 Å and 2 Si at 2.73 to 2.79 Å.", "The remaining notes are on the crystal's structure and ground state.", "Learned potentials relaxed some other structures of this formula and put them higher, and DFT didn't calculate them, so one may still be lower."], "on_the_method": {"known_error": "This sort of defect wasn't checked systematically, but donors' levels deeper than 0.1 eV were 0.3 eV from measured ones on average, and anion vacancies' 0.5 eV."}}, "run_times": {"this_property": ["Our DFT code, r²SCAN single point (40 atoms, 16 k-points): 29 s on 4 vCPUs (Intel Xeon).", "Our DFT code, HSE06 single point with band energies (40 atoms, 45 k-points, bands at 2 k-points): 3.7 min on 32 vCPUs (AMD EPYC).", "Our DFT code, r²SCAN single point with band energies (40 atoms, 32 k-points, bands at 4 k-points): 13 s on 16 vCPUs (Intel Xeon).", "Our DFT code, r²SCAN DFPT Γ-point phonons, permittivity and Born charges with their ground state (40 atoms, 54 k-points, 200-point k-mesh for the density and further k-points of its own for the field's response): 5.1 min on 16 vCPUs (AMD EPYC).", "pydefect, finite-size charge corrections, 12 runs: 2 s each on 4 vCPUs, summing to 24 s.", "Its runs, timed or not, include those on the perfect crystal, and the semilocal search for the defect's structures."]}}